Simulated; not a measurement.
{"formula": "Cs3NaPu2I9", "space_group": "C2/m", "property": "relaxed structure and formation energy", "method": {"name": "r²SCAN+U (U = 1 eV on Pu)", "program": "dft", "known_error": "On 18 oxides and halides of Np and Pu in our tests, each left out of the fit of its elements' energies, it missed measured formation enthalpies by 0.04 eV per atom on average, but, partly against estimated enthalpies, it put some halides 0.05 to 0.27 too low."}, "notes": ["A learned potential took the relaxation's first steps, and DFT finished it. No distortion of lower symmetry was looked for, except any that an order of spins or orbitals brings, so the crystal may be unstable against one.", "The values with spin–orbit coupling rest on a further run, with no atom moved and the spins started along c. All the others leave it out.", "The hull is built from a list of measured and predicted phases of these elements, in the same method. Most of those were relaxed by a learned potential and then loosely by DFT, which in a few left the potential's cell as it was.", "The energies of the metals with a U, and of O₂, F₂ and Cl₂, each have a shift that is fitted to measured formation enthalpies.", "The density takes Pu's mass number as 244.", "The states at the Fermi level are averaged over about 0.1 eV.", "A label such as Cs1 counts that element's sites, in the structure's order.", "The formation energy is relative to bcc Cs, bcc Na, Pu's fitted energy and solid I₂.", "Our list of phases has no other structure of this formula, so none was compared.", "In our tests, r²SCAN+U put plutonium's dihalides, Pu₂Cl₅ and Pu₂Br₅ 40 to 110 meV per atom below mixtures of the metal and the trihalide. That is doubtful, since a study of the phase diagram of Pu and PuCl₃ found no lower chloride (Los Alamos report LADC-5728).", "The moments on plutonium are the spins alone, without the orbital moment, which opposes the spin and is usually as large or larger. The real moments on plutonium, and their order, may be quite different, and in many such metals they vanish. With five 5f electrons plutonium's real moment is about 1 μB at most, and with six it is zero, so a larger spin here doesn't mean a larger real moment.", "Plutonium has no stable isotope, so this crystal is radioactive.", "The formation energy isn't corrected for spin–orbit coupling.", "r²SCAN+U can choose the wrong magnetic order, or give one to a crystal that really has none."], "caution": "Some of these results are doubtful; see the notes after them.", "values": {"formation_energy_eV_per_atom": -1.628, "energy_above_hull_meV_per_atom": 0, "band_gap_eV": 0.0, "states_at_fermi_level_per_eV_per_atom": 0.56, "unenhanced_sommerfeld_coefficient_mJ_per_K2_per_mol_of_atoms": 1.32, "density_g_per_cm3": 4.62, "volume_Å3_per_atom": 49.12, "magnetic_order": "ferromagnetic", "kind_of_order_is_decided_in_this_method": false, "net_moment_μB_per_formula_unit": 11.0, "band_gap_with_spin_orbit_eV": 0.0, "states_at_fermi_level_with_spin_orbit_per_eV_per_atom": 0.58, "dimensions_of_bonding": 3, "is_polar": false, "nearest_neighbours_Å": {"Na–I": 3.08, "Pu–I": 3.1, "Cs–I": 4.12}, "neighbours": {"Cs1 and Cs2": "12 I at 4.12 to 4.62 Å [CsI₁₂ cuboctahedron]", "Na": "6 I (2 at 3.08 and 4 at 3.15 Å) [NaI₆ octahedron]", "Pu": "6 I (3 at 3.10, 2 at 3.18 and 1 at 3.21 Å) [PuI₆ octahedron, angles 87 to 93°]", "I1 and I2": "2 Pu at 3.18 to 3.21 Å (180° apart) and 4 Cs at 4.41 to 4.62 Å", "I3 and I4": "1 Na at 3.08 to 3.15 Å, 1 Pu at 3.10 Å and 4 Cs at 4.12 to 4.62 Å"}, "lowest_mixture_of_other_formulas": [{"formula": "CsPu2I6", "space_group": "P-31m", "share_of_atoms": 0.6, "formation_energy_eV_per_atom": -1.591, "structure_is_from": "Alexandria"}, {"formula": "CsI", "space_group": "Pm-3m", "share_of_atoms": 0.267, "formation_energy_eV_per_atom": -1.78, "structure_is_from": "the Materials Project"}, {"formula": "NaI", "space_group": "Fm-3m", "share_of_atoms": 0.133, "formation_energy_eV_per_atom": -1.484, "structure_is_from": "the Materials Project"}], "energy_above_that_mixture_meV_per_atom": 0}, "structure": {"cell": {"a": 15.271, "b": 8.862, "c": 10.89, "beta": 90.26}, "sites": [["Cs", "2a", 0, 0, 0], ["Cs", "4i", 0.3304, 0, 0.3499], ["Na", "2c", 0, 0, 0.5], ["Pu", "4i", 0.3304, 0, 0.8243], ["I", "2b", 0, 0.5, 0], ["I", "4e", 0.25, 0.25, 0], ["I", "4i", 0.1518, 0, 0.6877], ["I", "8j", 0.095, 0.2484, 0.343]], "relaxed_in": "r²SCAN+U (U = 1 eV on Pu)", "before_relaxation": {"source": "a calculated one from the Alexandria database", "space_group": "P-3m1", "cell": {"a": 8.871, "c": 10.908}, "sites": [["Cs", "1a", 0, 0, 0], ["Cs", "2d", "1/3", "2/3", 0.3581], ["Na", "1b", 0, 0, 0.5], ["Pu", "2d", "1/3", "2/3", 0.8285], ["I", "3e", 0.5, 0, 0], ["I", "6i", 0.1665, 0.8335, 0.6699]]}}, "notes_on_the_results": {"notes": ["The crystal's relaxation began in space group P-3m1 with 15 atoms in the primitive cell, and didn't keep that symmetry.", "Through its 6 I, Na shares corners with 6 Pu. Through its 6 I, Pu shares corners with 3 Na and 3 Pu (Pu–I–Pu 180°). That count leaves out Cs.", "The magnetic order is undecided, since the lowest states are too close to rank with confidence.", "Occupations of the f shells' natural orbitals, out of 1 for each spin, with U = 1 eV on Pu: Pu, majority 1.00 × 5, 0.53, 0.04 and minority 0.02 × 3, 0.01 × 3, 0.00. These 5f orbitals are found without spin–orbit coupling, which would mix them, so the real states are combinations of them.", "The electrons with a U may settle in several states, and this is the lowest that a search found in this cell. The orbitals with a U have less symmetry than the starting structure, and the atoms were free to follow. An order of f orbitals can distort a crystal far more here than it really does.", "Any gap is under 0.05 eV. Its Fermi level lies less than 0.1 eV above a gap of about 0.9 eV, with 1 electron between them for every 15 atoms, and about 0.1 eV below a gap of about 0.6 eV, with 1 hole between them for every 15 atoms.", "The crystal comes out as a metal with its U, which suits insulators: a U favours moments, and an order of charges or orbitals that would open a gap can be missed."]}, "run_times": {"relaxation_and_ground_state": ["The learned potential PET-OMat, first guess at the structure, which DFT may not use (15 atoms): 7 s on 4 vCPUs (AMD EPYC).", "r²SCAN+U single point, 8 runs (15 atoms, spin-polarised): from 76 s (9 k-points, light settings) to 15 min (18 k-points) on 4 vCPUs (Intel Xeon), summing to 50 min.", "r²SCAN+U single point, 16 runs (spin-polarised): from 61 s (15 atoms, 36 k-points, light settings) to 13 min (60 atoms, 12 k-points, light settings) on 16 vCPUs (Intel Xeon), summing to 46 min.", "r²SCAN+U search for the lowest filling of the orbitals, 3 runs (15 atoms, spin-polarised, light settings): from 89 s (4 k-points) to 22 min (9 k-points) on 4 vCPUs (Intel Xeon), summing to 34 min.", "r²SCAN+U relaxation, 4 runs (15 atoms, spin-polarised): from 9.6 min (144 k-points, 2 steps) to 2.0 h (64 k-points, 26 steps) on 16 vCPUs (Intel Xeon), summing to 3.2 h.", "r²SCAN+U relaxation, 2 runs (spin-polarised, 2 steps): 15 min (30 atoms, 128 k-points) and 25 min (15 atoms, 75 k-points) on 32 vCPUs (Intel Xeon).", "r²SCAN+U relaxation, with its SCF unconverged (15 atoms, 75 k-points, spin-polarised): 9.6 min on 16 vCPUs (Intel Xeon).", "r²SCAN+U relaxation, out of memory (60 atoms, 64 k-points, spin-polarised): 2.0 min on 32 vCPUs (Intel Xeon).", "r²SCAN+U single point with band energies, 4 runs (15 atoms, 256 k-points, spin-polarised): from 7.3 min (bands at 10 k-points) to 10 min (bands at 9 k-points) on 16 vCPUs (Intel Xeon), summing to 34 min.", "r²SCAN+U single point with density of states (15 atoms, 36 k-points, 288-point k-mesh for the density of states, spin-polarised): 3.7 min on 16 vCPUs (Intel Xeon).", "r²SCAN+U+SOC single point with density of states (15 atoms, 36 k-points, 288-point k-mesh for the density of states): 20 min on 32 vCPUs (Intel Xeon).", "Together these used 114 vCPU-hours."]}}